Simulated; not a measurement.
{"formula": "AlGeSe", "space_group": "R-3m", "property": "Seebeck coefficient against doping and temperature", "of": {"carriers": "electrons"}, "method": {"name": "Boltzmann equation at a constant relaxation time, on r²SCAN's bands with spin–orbit coupling and without rVV10", "program": "The DFT code and BoltzTraP2 26.3.1", "known_error": "In our only tests with gaps over 1 eV in r²SCAN, on three oxides and TiCoSb, whose gaps reach 2.2 eV, it fell short of all 14 measured coefficients, typically by a third. Our checks add no k-points between the lines that a note describes, so a value can occasionally be off by several times what they show, above all where many bands cross near an edge, as in a supercell."}, "notes": ["Each mass is that of one parabolic band with as many electrons and the same conductivity or Seebeck coefficient. Those are of the electrons alone, and count the undoped crystal's own among them.", "The values without an axis are for grains of all orientations side by side.", "While one sign of carrier conducts, the coefficient depends on how the relaxation time changes with energy, and not on its length. The second set of values has scattering in proportion to the density of states, which in doped crystals missed measurements by more, nearly always falling short, and sometimes had the wrong sign.", "Doping only moves the Fermi level in the static crystal's bands, which is crude at 10²¹ per cm³. Phonon drag and polarons are left out, and whether the crystal can be so doped or so heated isn't calculated."], "caution": "Some of these results are doubtful; see the notes after them.", "structure": {"cell": {"a": 3.859, "c": 33.795}, "sites": [["Al", "6c", 0, 0, 0.2522], ["Ge", "6c", 0, 0, 0.18], ["Se", "6c", 0, 0, 0.3827]], "relaxed_in": "r²SCAN+rVV10", "starting_structure": "a calculated one, made by putting other elements into a structure from the Materials Project or the Crystallography Open Database and relaxing it with the learned potential PET-OMat"}, "values": {"net_doping_per_cm3": [1e+18, 1e+19, 1e+20, 1e+21], "seebeck_coefficient_microvolt_per_K": {"300 K": [-555, -357, -168, -47], "600 K": [-639, -441, -247, -91], "900 K": [-623, -494, -300, -129]}, "seebeck_coefficient_with_scattering_by_density_of_states_microvolt_per_K": {"300 K": [-524, -327, -142, -19], "600 K": [-599, -401, -207, -47], "900 K": [-403, -442, -249, -75]}, "seebeck_coefficient_by_axis_microvolt_per_K": {"a": {"300 K": [-555, -357, -167, -50], "600 K": [-640, -442, -248, -96], "900 K": [-607, -498, -304, -135]}, "c": {"300 K": [-555, -358, -171, -37], "600 K": [-637, -439, -244, -74], "900 K": [-677, -483, -286, -104]}}, "conductivity_over_relaxation_time_1e18_per_ohm_m_s": {"300 K": [0.05, 0.5, 5.0, 46], "600 K": [0.049, 0.49, 4.8, 45], "900 K": [0.051, 0.47, 4.7, 44]}, "conductivity_over_relaxation_time_by_axis_1e18_per_ohm_m_s": {"a": {"300 K": [0.057, 0.57, 5.7, 53], "600 K": [0.056, 0.55, 5.5, 53], "900 K": [0.059, 0.54, 5.4, 52]}, "c": {"300 K": [0.036, 0.36, 3.5, 33], "600 K": [0.035, 0.35, 3.5, 31], "900 K": [0.034, 0.33, 3.2, 28]}}, "undoped_seebeck_coefficient_microvolt_per_K": {"600 K": 121, "900 K": 30}, "undoped_seebeck_coefficient_with_scattering_by_density_of_states_microvolt_per_K": {"600 K": 660, "900 K": 424}, "undoped_seebeck_coefficient_by_axis_microvolt_per_K": {"a": {"600 K": 254, "900 K": 125}, "c": {"600 K": -1109, "900 K": -792}}, "undoped_conductivity_over_relaxation_time_1e18_per_ohm_m_s": {"600 K": 0.00047, "900 K": 0.021}, "undoped_conductivity_over_relaxation_time_by_axis_1e18_per_ohm_m_s": {"a": {"600 K": 0.00064, "900 K": 0.028}, "c": {"600 K": 0.00014, "900 K": 0.0065}}, "undoped_carriers_of_each_sign_per_cm3": {"600 K": 3900000000000000.0, "900 K": 2e+17}, "fermi_level_above_the_conduction_band_bottom_eV": {"300 K": [-0.1, -0.04, 0.03, 0.22], "600 K": [-0.26, -0.14, -0.01, 0.21], "900 K": [-0.43, -0.26, -0.07, 0.19]}, "conductivity_mass_in_electron_masses": {"300 K": [0.56, 0.56, 0.57, 0.61], "600 K": [0.58, 0.58, 0.58, 0.62], "900 K": [0.6, 0.6, 0.6, 0.64]}, "seebeck_mass_in_electron_masses": {"300 K": [1.6, 1.6, 1.6, 1.6], "600 K": [1.5, 1.5, 1.5, 1.6], "900 K": [1.6, 1.6, 1.6, 1.6]}, "highest_power_factor_over_relaxation_time_1e10_W_per_m_K2_s": {"300 K": 14, "600 K": 39, "900 K": 72}, "doping_at_that_power_factor_per_cm3": {"300 K": 1e+20, "600 K": 5e+20, "900 K": 1e+21}, "seebeck_coefficient_at_that_power_factor_microvolt_per_K": {"300 K": -148, "600 K": -128, "900 K": -129}, "gap_of_these_bands_eV": 1.02}, "ground_state": {"method": "r²SCAN+rVV10", "program": "dft", "energy_above_hull_meV_per_atom": 12, "magnetic_order": "none"}, "notes_on_the_results": {"notes": ["The undoped crystal's own electrons and holes change the coefficient by 10 μV/K or more up to 10¹⁸ per cm³ at 900 K, and the second set's often at heavier doping and lower temperature too. Those values hang on the gap, and on giving electrons and holes the same relaxation time. r²SCAN usually makes a gap too narrow. HSE06 gives these bands a gap of 1.27 eV.", "The bands have a gap of 1.02 eV, against a gap of 1.12 eV without spin–orbit coupling.", "Within 0.3 eV of their bottom, the conduction bands have minima at a point near k = (0, 0.48, 1.44) (6 valleys), at the zone-boundary point k = (0, 0, 1.5) (one valley, 0.12 eV higher) and at the zone-boundary point k = (0, 0.5, 1) (3 valleys, 0.23 eV higher). Here k is in the reciprocal axes of the conventional cell. Valleys with a barrier of under 15 meV between them count as one. Where two bands cross, the interpolation can make the crossing look like a valley.", "The sums count the calculated bands' states within 1.2 eV of the band edges, with BoltzTraP2's limit on the Fermi function's argument (fd._FD_XMAX) set to 60. For the second set, our script finds the mean squared velocity at each energy in bins of 0.005 meV, on up to eight randomly shifted k-meshes.", "BoltzTraP2 interpolated the bands from 862 k-points that symmetry leaves distinct, and misses further points near the edges by about 1 meV. The crystal's lattice planes lie up to 11.3 Å apart, so each k-point near a band edge was put on a line of 16 across the zone, at right angles to those planes. As a check, the sums were repeated with lines of half as many, and with a Fourier series that is smoother from one line to the next, each time with other random shifts. That changes the given tables of Seebeck coefficients and conductivities by 2% or less, with a coefficient's size taken as at least 86 μV/K and at most 500.", "The undoped values hang on the gap, and the coefficient above all on the assumption that electrons and holes have the same relaxation time. At 600 K they hold only for a perfect crystal, since a real one's defects can outnumber so few carriers. At 300 K so few carriers cross the gap that they aren't given.", "The highest power factor is sought among the dopings of 10¹⁷ to 10²¹ per cm³ that give the coefficient the carriers' own sign, and leave the Fermi level within 0.5 eV of the gap. At 900 K it is still rising at one of those limits.", "The remaining notes are on the crystal's structure and ground state.", "At its size, the gap in r²SCAN+rVV10 is typically 20 to 40% too narrow, by our tests, and can be under half the real one."]}, "run_times": {"this_property": ["r²SCAN single point, 2 runs (6 atoms): 5 s (100 k-points) and 10 s (338 k-points) on 4 vCPUs (AMD EPYC).", "r²SCAN single point with band energies, 3 runs (6 atoms, 100 k-points): from 6 s (bands at 17 k-points) to 10 s (bands at 60 k-points) on 4 vCPUs (AMD EPYC), summing to 22 s.", "r²SCAN+SOC single point with band energies, 3 runs (6 atoms, 100 k-points): from 9 s (bands at 70 k-points) to 11 s (bands at 114 k-points) on 16 vCPUs, summing to 30 s.", "r²SCAN+SOC single point with band energies, 3 runs (6 atoms, 100 k-points, bands at 226 k-points): 1.9 to 2.3 min each on 4 vCPUs (Intel Xeon), summing to 6.2 min.", "BoltzTraP2, band interpolation and Boltzmann transport, 3 runs (6 atoms, 7 bands): from 13 s (438 irreducible k-points) to 19 s (862 irreducible k-points) on 4 vCPUs (AMD EPYC), summing to 48 s.", "BoltzTraP2, band interpolation and search for valleys (6 atoms, 7 bands, 190 irreducible k-points): 3 s on 4 vCPUs (Intel Xeon).", "Together these used 39 vCPU-minutes."]}}